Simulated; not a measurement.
{"formula": "TiS2", "space_group": "P-3m1", "property": "point defect", "of": {"defect": "Si on Ti's site"}, "method": {"name": "r²SCAN+rVV10 supercell at one k-point, searched from several starting structures in PBEsol, corrected for its size, and set against HSE06's band edges", "program": "VASP 6.6.1, with our DFT code for the band edges and the permittivity, and pydefect 0.10.1 for the correction", "known_error": "This sort of defect wasn't checked systematically, but donors' levels deeper than 0.1 eV were 0.4 eV from measured ones on average, and anion vacancies' 0.6 eV; formation energies were 0.5 eV off for Schottky and Frenkel pairs, nearly all in halides, and a like calculation of neutral oxygen vacancies was 0.8 eV off."}, "notes": ["Charges from +2 to −2 were calculated, in a supercell of 54 atoms whose images lie 10.2 Å apart. There, at one mean-value k-point, away from Γ, VASP relaxed 14 defect structures with PBEsol, and then, with r²SCAN+rVV10, the best at each charge that the defect held. A relaxation stops, often at its first step in the second functional, once it is predicted to gain under 4 meV more in the first or 8 meV in the second, and that gain is counted. One that runs out of steps may have up to 50 meV left. The size correction (after Kumagai and Oba) uses a static permittivity of 9 to 163 by axis."], "caution": "Some of these results are doubtful; see the notes after them.", "structure": {"cell": {"a": 3.411, "c": 5.74}, "sites": [["Ti", "1a", 0, 0, 0], ["S", "2d", "1/3", "2/3", 0.2448]], "relaxed_in": "r²SCAN+rVV10", "starting_structure": "a measured one from the Crystallography Open Database"}, "values": {"host_band_gap_eV": 0.62, "stable_charges": [0], "transition_levels": [], "formation_energy_with_fermi_level_at_valence_band_top_eV": {"+2": 1.3, "+1": 1.54, "0": 0.81, "-1": 1.49, "-2": 2.06}, "formation_energy_with_fermi_level_in_mid_gap_eV": 0.81, "growth_for_these_energies": {"favours_the_defect": "most", "chemical_potentials_from_elements_at_0_K_eV": {"Si": -0.82, "Ti": -3.11}, "in_equilibrium_with": ["solid SiS₂ from the Materials Project"]}}, "ground_state": {"method": "r²SCAN+rVV10", "program": "our DFT code", "energy_above_hull_meV_per_atom": 0, "magnetic_order": "none"}, "notes_on_the_results": {"notes": ["Aligned by the mean electrostatic potential, HSE06's valence-band top lies 0.19 eV below r²SCAN+rVV10's, and its conduction-band bottom 0.31 eV above r²SCAN+rVV10's, whose gap is 0.12 eV with the supercell's settings. Unless it is said below, a deep level stays put while those edges move, so its depth changes by that edge's shift.", "The defect is neutral at every Fermi level, with no level in the gap. No positive state was found to be stable in the gap (though the crossing (+2/0) lies only 0.25 eV inside the valence band). No negative state was found to be stable in the gap (though the crossing (0/−2) lies only 0.01 eV inside the conduction band).", "At a charge of 0, it has 6 S at 2.31 Å, where Ti had 6 S at 2.42 Å.", "At a charge of +2 it or the atoms near it can rearrange, but the best such structure that was found misses being stable by 0.49 eV where it comes nearest: it has 4 S at 2.11 to 2.16 Å, where Ti had 6 S at 2.42 Å (of which 2 S are now 3.05 to 3.40 Å away), and lies 0.8 Å off the site, and one S atom has moved 1.4 Å towards the defect's site.", "At a charge of −1 and −2, where it isn't stable, the last carriers may be the band's own, which only so small a cell holds near the defect. An electron that might trap itself beside it wasn't sought. Only the nearest neighbours are listed, so longer bonds may be left out.", "The remaining notes are on the crystal's structure and ground state.", "In r²SCAN+rVV10, a gap as narrow as this crystal's is often half the real one, or less."]}, "run_times": {"this_property": ["Our DFT code, r²SCAN single point, 2 runs (3 atoms): 4 s (196 k-points) and 5 s (847 k-points) on 4 vCPUs (AMD EPYC).", "Our DFT code, r²SCAN single point with band energies, 4 runs (3 atoms): from 4 s (450 k-points, bands at 6 k-points) to 6 s (450 k-points, bands at 232 k-points) on 4 vCPUs (AMD EPYC), summing to 20 s.", "Our DFT code, HSE06 single point with band energies (3 atoms, 288 k-points, bands at 3 k-points): 19 s on 16 vCPUs (AMD EPYC).", "Our DFT code, HSE06 single point (3 atoms, 288 k-points): 8 s on 16 vCPUs (AMD EPYC).", "Our DFT code, r²SCAN DFPT Γ-point phonons, permittivity and Born charges with their ground state (3 atoms, 847 k-points, 1,372-point k-mesh for the density and further k-points of its own for the field's response): 27 s on 16 vCPUs (AMD EPYC).", "pydefect, finite-size charge corrections, 16 runs: 3 to 5 s each on 4 vCPUs (AMD EPYC), summing to 59 s.", "Its runs, timed or not, include those on the perfect crystal, and any on an element, but not those behind its hull of competing phases."]}}